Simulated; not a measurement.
{"formula": "C12H30Cl2N2NiO6", "space_group": "P-1", "property": "band gap", "method": {"name": "HSE06, without phonons or spin–orbit coupling", "program": "dft", "known_error": "In our tests on 44 magnetic insulators of 3d metals, HSE06 missed the measured gap, mostly an edge of absorption, by 0.7 eV on average, and was usually too wide."}, "notes": ["The least direct gap is taken within one spin.", "Excitations within a partly filled d shell can absorb light far below this gap.", "Coordinates of k are in the reciprocal axes of the conventional cell.", "The remaining notes are on the crystal's structure and ground state.", "r²SCAN+rVV10 can choose the wrong magnetic order, or give one to a crystal that really has none."], "caution": "The crystal's structure or ground state is in some doubt; see the notes after the results.", "structure": {"cell": {"a": 7.228, "b": 7.325, "c": 8.862, "alpha": 110.07, "beta": 102.71, "gamma": 96.44}, "sites": [["N", "2i", 0.086, 0.929, 0.2114], ["H", "2i", 0.0533, 0.9095, 0.6153], ["H", "2i", 0.0488, 0.3677, 0.9229], ["H", "2i", 0.053, 0.2836, 0.711], ["H", "2i", 0.1289, 0.7081, 0.8106], ["H", "2i", 0.1096, 0.42, 0.4292], ["H", "2i", 0.196, 0.1128, 0.4706], ["H", "2i", 0.2343, 0.5987, 0.2568], ["H", "2i", 0.2753, 0.3248, 0.3181], ["H", "2i", 0.2913, 0.7976, 0.0985], ["H", "2i", 0.303, 0.0967, 0.7632], ["H", "2i", 0.3295, 0.7501, 0.5483], ["H", "2i", 0.3745, 0.3375, 0.9226], ["H", "2i", 0.3888, 0.1822, 0.0867], ["H", "2i", 0.3873, 1.0156, 0.2796], ["H", "2i", 0.4767, 0.7297, 0.3314], ["Ni", "1a", 0, 0, 0], ["C", "2i", 0.0671, 0.2427, 0.8202], ["C", "2i", 0.0877, 0.1053, 0.3601], ["C", "2i", 0.1279, 0.2935, 0.3277], ["C", "2i", 0.2664, 0.1991, 0.87], ["C", "2i", 0.28, 0.8765, 0.2247], ["C", "2i", 0.3267, 0.7472, 0.3239], ["O", "2i", 0.0002, 0.7258, 0.829], ["O", "2i", 0.2719, 0.1106, -0.0078], ["O", "2i", 0.3004, 0.835, 0.4857], ["Cl", "2i", 0.3684, 0.6297, 0.7444]], "relaxed_in": "r²SCAN+rVV10", "starting_structure": "a measured one from the Crystallography Open Database"}, "values": {"band_gap_eV": 5.23, "gap_type": "between opposite spins", "valence_top_at": "zone-boundary point k = (0.5, 0, −0.5)", "conduction_bottom_at": "zone-boundary point k = (0.5, −0.5, 0)", "least_direct_gap_eV": 5.98, "least_direct_gap_at": "zone-boundary point k = (0.5, 0, 0)"}, "ground_state": {"method": "r²SCAN+rVV10", "program": "dft", "energy_above_hull_meV_per_atom": 157, "band_gap_eV": 2.93, "magnetic_order": "ferromagnetic", "kind_of_order_is_decided_in_this_method": false}, "notes_on_the_results": {"notes": ["The valence top is in the majority spin, and the conduction bottom in the other.", "The remaining notes are on the crystal's structure and ground state.", "Its volume ends 6% smaller than in the measured structure from which it began. The calculation leaves out thermal and zero-point expansion.", "The magnetic order is undecided, since the lowest states are too close to rank with confidence. The spins lie 7.2 Å or more apart and hardly couple, so they would be paramagnetic at all but the lowest temperatures."]}, "run_times": {"this_property": ["HSE06 single point with band energies (53 atoms, 18 k-points, bands at 6 k-points, spin-polarised): 75 s on 16 vCPUs (Intel Xeon)."]}}